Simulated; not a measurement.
{"property": "core-level binding energies and their shifts (XPS)", "surface": "bare Rh(111)", "species": "What this step leaves on the surface.", "step": "Further dissociation, on bare Rh(111): first SiMe₃(NMe₂) dissociates at its bond to NMe₂; and in this step the fragment gives Me to the face", "equation": "SiMe₃* → SiMe₂* + Me*", "notation": "A star marks what is bound to the surface. Me is methyl and NMe₂ is dimethylamido.", "molecules": ["SiMe₃(NMe₂), (dimethylamino)trimethylsilane (DMATMS)"], "structure_from": "r²SCAN+rVV10 in our DFT code relaxed it, after a search with a learned potential. In that functional the step's energy is -0.23 eV, where a negative one is downhill. That doesn't show that the step occurs, and the product may have lower forms.", "series": ["Core levels after a step on several surfaces: first SiMe₃(NMe₂) dissociates at its bond to NMe₂; and in this step the fragment gives Me to the face, changing the surface"], "slab": "The slab was cut from the bulk crystal, with 4 atomic layers. The lowest 2 are held at the bulk's places. Here its cell has 64 Rh, Si, 5 C, 15 H and N in all, on 0.99 nm², which makes 1.01 of the added species per nm².", "definition": "A binding energy is the energy that takes one electron out of that atom's core shell, with the other electrons relaxed and the nuclei held, as in the main line of an X-ray photoelectron spectrum (XPS). It counts from the Fermi level. For a shift from a gas, the clean face's work function is added. A shift is this line less the other, so that a positive one is a higher binding energy. Its initial-state part is the change in the depth of the shell's Kohn–Sham level without a hole, and its final-state part is the rest, which is negative where the hole is better screened. Satellites, multiplets and vibrations are left out.", "method": "Plane-wave PAW DFT in VASP 6.6.1, in r²SCAN, RPBE and PBEsol, all on that one structure, with a cutoff of 450 eV, real-space projectors, Gaussian smearing of 0.15 eV, a Γ-centred 3×3 mesh, and the Coulomb kernel cut off across the vacuum. The PAW files are Rh, Si_GW, C, H and N_GW. Each energy is the difference of two self-consistent total energies, with and without the hole (ΔSCF). The hole is spherical and has no spin, and the rest of the core is frozen. The runs have no spin. The electron goes to the Fermi level. Our own classical correction, for a charge and its mirror image with the calculated dipole, takes out the repulsion of the hole's periodic images. Charges are Bader's, from critic2, and count the hole's own. They're only a rough guide to a shift, since a hole makes its atom's basin swell, and the border between two atoms of one element moves easily. So a species' gain of Bader electrons overstates what the hole draws from the slab, most of all where its atom is bonded to the surface. A bond here is a distance within about 0.4 Å of the sum of two covalent radii. For H that is 0.3 Å, so a line's fragment may be named without an H that bridges to the surface.", "scale": "The calculation gives only differences, so each functional is made to match one measured line of each element, which no shift depends on: Si 2p3/2 at 107.1 eV in SiH4 gas (our estimate from the 107.3 eV that Ozaki et al., 2016 give for Si 2p, which we take for the doublet's centre); N 1s at 405.52 eV in NH3 gas (as given by Jana and Herbert, 2023); C 1s at 290.84 eV in CH4 gas (as given by Wang and Chong, 2025); Rh 3d5/2 at 307.2 eV from the Fermi level in rhodium (as given by the X-Ray Data Booklet).", "known_errors": "Our lab check was on faces of metals, clean and with atoms or small molecules. r²SCAN missed 19 measured shifts of the substrate's own top atoms by 0.07 eV on average, or 20% of their mean size (RPBE by 0.06 eV and PBEsol by 0.06 eV), and by 0.1 at most, and had the right sign in 15 of the 15 of 0.2 eV or more. It missed 34 binding energies by 0.20 eV on average, or 0.05% (RPBE by 0.26 eV and PBEsol by 0.27 eV), and by 0.7 at most. In a change of those from one species or surface to another it missed by 0.29 eV, or 23% of the changes' mean size. That met our own marks. It had no case like this one, with such a species on this sort of substrate, so these values' errors may be larger. On the molecules by which we chose the PAW files, r²SCAN's shifts differed on average from those of all-electron PySCF, whose whole core relaxes, by 0.18 eV for Si (7%; 6 molecules; 0.11 eV in the final-state part alone), 0.04 eV for N (1%; 8 molecules; 0.02 eV in the final-state part alone) and 0.05 eV for C (1%; 10 molecules; 0.03 eV in the final-state part alone). No all-electron calculation has tested the frozen core of Rh. In tests on Al, Cu or Ru, a line moved by 0.02 eV on average and 0.07 at most with the holes twice as far apart, at the same coverage (6 holes, in PBEsol); by 0.01 eV on average and 0.02 at most with a finer k-mesh (6 holes, in PBEsol); by 0.04 eV on average and 0.14 at most with a cutoff of 600 eV and exact projectors (6 holes, in r²SCAN). At the top of a tall species the holes' distance moved one by 0.11 eV. No thicker slab of a metal was tested. No shift of a surface species from a free molecule was checked against measurements, and such a one also has the error of the face's vacuum level. The lines are for this coverage, and include the field of the species in the other cells. In three PBEsol tests outside metals, a quarter of the coverage moved a line by 0.14 to 0.37 eV, or 14 to 27% of the species' change to the vacuum level. A line also depends on its structure: bonds 0.02 Å shorter moved one molecule's Hf 4f by 0.22 eV.", "substrate": {"about": "Its own lines are of a hole in a supercell of 64 atoms of the bulk crystal, at the slab's calculated lattice. The scales' crystals have lattices of their own, so even a pure metal's line can differ a little from the one that sets its scale.", "binding_energy_eV": {"Rh 3d5/2": {"r²SCAN": 307.22, "RPBE": 307.22, "PBEsol": 307.22}}, "clean_face's_work_function_eV": {"r²SCAN": 5.14, "RPBE": 4.97, "PBEsol": 5.29}, "work_function_with_the_species_in_r²SCAN_eV": 4.02}, "lines": [{"line": "Si 2p3/2", "atom": "Si1", "which_is": "Si in C2H6Si, bonded to 2 C, and to 3 Rh of the surface", "atoms_like_it_with_itself": 1, "bond_lengths_ang": {"C": [1.89, 1.9], "surface Rh": [2.32, 2.33, 2.81]}, "height_over_the_clean_face's_outermost_heavy_atom_ang": 1.9, "binding_energy_eV": {"r²SCAN": 99.1, "RPBE": 99.17, "PBEsol": 99.25}, "shifts": [{"from": "free SiMe3(NMe2)'s Si bonded to N and 3 C", "eV": {"r²SCAN": -1.62, "RPBE": -1.65, "PBEsol": -1.32}, "initial-state_part_in_r²SCAN_eV": 1.54, "final-state_part_in_r²SCAN_eV": -3.16}], "in_r²SCAN": {"bader_charge_without_and_with_the_hole_e": [2.05, 0.9], "species'_gain_of_bader_electrons_with_the_hole": 1.55, "correction_for_the_hole's_images_already_included_eV": 0.0}}, {"line": "N 1s", "atom": "N2", "which_is": "N in C2H6N, bonded to 2 C, and to 2 Rh of the surface", "atoms_like_it_with_itself": 1, "bond_lengths_ang": {"C": [1.46, 1.46], "surface Rh": [2.09, 2.09]}, "height_over_the_clean_face's_outermost_heavy_atom_ang": 1.8, "binding_energy_eV": {"r²SCAN": 398.38, "RPBE": 398.45, "PBEsol": 398.64}, "shifts": [{"from": "free SiMe3(NMe2)'s N bonded to 2 C and Si", "eV": {"r²SCAN": -0.22, "RPBE": -0.27, "PBEsol": 0.04}, "initial-state_part_in_r²SCAN_eV": 3.29, "final-state_part_in_r²SCAN_eV": -3.51}], "in_r²SCAN": {"bader_charge_without_and_with_the_hole_e": [-1.0, -1.1], "species'_gain_of_bader_electrons_with_the_hole": 0.78, "correction_for_the_hole's_images_already_included_eV": -0.01}}, {"line": "C 1s", "atom": "C3", "which_is": "C in CH3, bonded to 3 H, and to Rh of the surface", "atoms_like_it_with_itself": 1, "bond_lengths_ang": {"H": [1.09, 1.09, 1.09], "surface Rh": [2.07]}, "height_over_the_clean_face's_outermost_heavy_atom_ang": 2.2, "binding_energy_eV": {"r²SCAN": 282.84, "RPBE": 282.92, "PBEsol": 282.94}, "shifts": [{"from": "free SiMe3(NMe2)'s C bonded to 3 H and Si", "eV": {"r²SCAN": -1.7, "RPBE": -1.77, "PBEsol": -1.51}, "initial-state_part_in_r²SCAN_eV": 1.47, "final-state_part_in_r²SCAN_eV": -3.17}], "in_r²SCAN": {"bader_charge_without_and_with_the_hole_e": [-0.19, -1.1], "species'_gain_of_bader_electrons_with_the_hole": 0.78, "correction_for_the_hole's_images_already_included_eV": -0.01}}, {"line": "C 1s", "atom": "C4", "which_is": "C in C2H6N, bonded to 3 H and N", "atoms_like_it_with_itself": 2, "bond_lengths_ang": {"H": [1.1, 1.1, 1.11], "N": [1.46]}, "height_over_the_clean_face's_outermost_heavy_atom_ang": 2.6, "binding_energy_eV": {"r²SCAN": 285.05, "RPBE": 285.03, "PBEsol": 285.0}, "shifts": [{"from": "free SiMe3(NMe2)'s C bonded to 3 H and N", "eV": {"r²SCAN": -0.98, "RPBE": -1.08, "PBEsol": -0.86}, "initial-state_part_in_r²SCAN_eV": 1.71, "final-state_part_in_r²SCAN_eV": -2.69}], "in_r²SCAN": {"bader_charge_without_and_with_the_hole_e": [0.32, -0.77], "species'_gain_of_bader_electrons_with_the_hole": 0.63, "correction_for_the_hole's_images_already_included_eV": -0.02}}, {"line": "C 1s", "atom": "C5", "which_is": "C in C2H6Si, bonded to 3 H and Si", "atoms_like_it_with_itself": 2, "bond_lengths_ang": {"H": [1.09, 1.09, 1.09], "Si": [1.89]}, "height_over_the_clean_face's_outermost_heavy_atom_ang": 3.3, "binding_energy_eV": {"r²SCAN": 283.58, "RPBE": 283.62, "PBEsol": 283.61}, "shifts": [{"from": "free SiMe3(NMe2)'s C bonded to 3 H and Si", "eV": {"r²SCAN": -0.96, "RPBE": -1.07, "PBEsol": -0.84}, "initial-state_part_in_r²SCAN_eV": 1.33, "final-state_part_in_r²SCAN_eV": -2.29}], "in_r²SCAN": {"bader_charge_without_and_with_the_hole_e": [-0.69, -1.37], "species'_gain_of_bader_electrons_with_the_hole": 0.8, "range_of_the_like_atoms'_initial-state_shifts_from_this_one_eV": [0.0, 0.13], "correction_for_the_hole's_images_already_included_eV": -0.06}}, {"line": "Rh 3d5/2", "atom": "Rh6", "which_is": "surface Rh bonded to 9 Rh, and to Si of the species", "atoms_like_it_with_itself": 3, "bond_lengths_ang": {"Rh": "2.65 to 2.74", "species Si": [2.32]}, "height_over_the_clean_face's_outermost_heavy_atom_ang": 0.1, "binding_energy_eV": {"r²SCAN": 306.96, "RPBE": 306.94, "PBEsol": 306.91}, "shifts": [{"from": "the substrate's own line", "eV": {"r²SCAN": -0.26, "RPBE": -0.28, "PBEsol": -0.31}, "initial-state_part_in_r²SCAN_eV": -0.48, "final-state_part_in_r²SCAN_eV": 0.22}], "in_r²SCAN": {"bader_charge_without_and_with_the_hole_e": [-0.41, -0.45], "correction_for_the_hole's_images_already_included_eV": 0.0}}, {"line": "Rh 3d5/2", "atom": "Rh7", "which_is": "surface Rh bonded to 9 Rh, and to C of the species", "atoms_like_it_with_itself": 1, "bond_lengths_ang": {"Rh": "2.66 to 2.77", "species C": [2.07]}, "height_over_the_clean_face's_outermost_heavy_atom_ang": 0.1, "binding_energy_eV": {"r²SCAN": 307.12, "RPBE": 307.09, "PBEsol": 307.07}, "shifts": [{"from": "the substrate's own line", "eV": {"r²SCAN": -0.1, "RPBE": -0.13, "PBEsol": -0.15}, "initial-state_part_in_r²SCAN_eV": -0.33, "final-state_part_in_r²SCAN_eV": 0.23}], "in_r²SCAN": {"bader_charge_without_and_with_the_hole_e": [0.06, -0.08], "correction_for_the_hole's_images_already_included_eV": 0.0}}, {"line": "Rh 3d5/2", "atom": "Rh8", "which_is": "surface Rh bonded to 9 Rh, and to N of the species", "atoms_like_it_with_itself": 2, "bond_lengths_ang": {"Rh": "2.60 to 2.75", "species N": [2.09]}, "height_over_the_clean_face's_outermost_heavy_atom_ang": 0.1, "binding_energy_eV": {"r²SCAN": 307.14, "RPBE": 307.11, "PBEsol": 307.11}, "shifts": [{"from": "the substrate's own line", "eV": {"r²SCAN": -0.08, "RPBE": -0.11, "PBEsol": -0.11}, "initial-state_part_in_r²SCAN_eV": -0.26, "final-state_part_in_r²SCAN_eV": 0.18}], "in_r²SCAN": {"bader_charge_without_and_with_the_hole_e": [0.14, 0.01], "correction_for_the_hole's_images_already_included_eV": 0.0}}], "agreement_of_the_functionals": {"shifts_whose_sign_they_agree_on": 5, "shifts_whose_sign_they_disagree_on": 0, "other_shifts_within_0.1_eV_of_zero_in_one_or_more": 3, "their_mean_span": "0.19 eV, or 25% of the shifts' mean size"}, "clean_face's_top_atoms'_binding_energies_in_r²SCAN_eV": ["Rh bonded to 9 Rh, 0.0 Å deep: 306.79", "Rh bonded to 12 Rh, 2.2 Å deep: 307.41"], "structure": {"about": "In Å, with z along the outward normal. The atoms with lines are numbered, and the rest of the species and the slab's nearest atoms follow.", "cell_ang": [[10.714, 0.0, 0.0], [-5.357, 9.279, 0.0], [0.0, 0.0, 21.0]], "atoms": ["Si1 0.00 0.00 0.00", "N2 -4.22 -2.17 -0.18", "C3 -6.35 -5.35 0.26", "C4 -3.24 -2.80 0.70", "C5 -1.20 0.59 1.33", "Rh6 -0.88 -1.04 -1.88", "Rh7 -6.23 -5.62 -1.79", "Rh8 -4.86 -3.30 -1.82", "H -2.14 0.96 0.91", "H -1.42 -0.23 2.01", "H -0.74 1.40 1.92", "C 1.40 -0.79 1.01", "H 0.98 -1.56 1.66", "H 1.86 -0.01 1.64", "H 2.20 -1.26 0.43", "H -5.41 -5.68 0.70", "H -7.18 -5.95 0.64", "H -6.53 -4.30 0.51", "C -5.23 -1.55 0.69", "H -5.71 -2.31 1.32", "H -6.02 -1.04 0.12", "H -4.76 -0.79 1.33", "H -2.41 -3.27 0.13", "H -3.72 -3.59 1.29", "H -2.79 -2.06 1.36", "Rh -3.55 -1.05 -1.80", "Rh -6.26 -0.98 -1.97", "Rh -2.16 -3.36 -1.96", "Rh 0.48 1.34 -1.85", "Rh 1.82 -1.01 -1.90", "Rh -7.58 -3.33 -1.94", "Rh 0.48 -3.35 -1.94", "Rh -2.22 -0.24 -4.05", "Rh -3.55 -5.67 -1.93", "Rh -8.91 -5.66 -1.93", "Rh 0.45 -0.23 -4.08", "Rh -0.87 -2.56 -4.10", "Rh -2.23 1.30 -1.92", "Rh -4.90 -4.86 -4.04", "Rh -3.55 -2.56 -4.10", "Rh -7.55 -4.89 -4.08", "Rh -6.22 -2.57 -4.10", "Rh -6.23 -7.19 -4.07", "Rh 0.47 -7.96 -1.93", "Rh -7.57 1.32 -1.94", "Rh -0.87 -5.67 -1.93"]}, "run_times": ["the ground state of a slab in VASP, in PBEsol and then RPBE and then r²SCAN (86 atoms): 2,168 s on 16 vCPUs (AMD EPYC).", "a core hole of a slab in VASP, in PBEsol and then RPBE and then r²SCAN, 8 runs (86 atoms): 1,923 to 2,716 s each on 16 vCPUs (AMD EPYC, Intel Xeon)."]}